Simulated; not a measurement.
{"formula": "MnCuAu2", "space_group": "I4/mmm", "property": "electric field gradients and quadrupole couplings", "method": {"name": "r²SCAN", "program": "dft", "known_error": "These runs use the DFT code's usual PAW data, as the ground state did."}, "notes": ["The gradients are for atoms at rest. Vzz is the tensor's principal value of largest size. A coupling is the size of eQVzz/h, for the isotope's tabulated quadrupole moment Q (Stone, IAEA, INDC(NDS)-0833, 2021).", "Spin–orbit coupling is left out, which can move the gradients at and beside Au. In our tests it moved some heavy elements' by next to nothing, and Bi's in Bi₂Se₃ by over half.", "The gradients are those of the magnetic state, whose order, uneven filling of the orbitals or slight distortion can give a site a gradient or an asymmetry that the structure's symmetry forbids. Where it makes a site's atoms differ, the largest is given. An NQR line leaves out the hyperfine field of that order, which would split it.", "The remaining notes are on the crystal's structure and ground state.", "A non-collinear magnetic order, of which none was calculated, may be lower.", "r²SCAN can give a metal moments that are too large, or that the real one lacks, and can choose the wrong order."], "caution": "Some of these results are doubtful; see the notes after them.", "values": {"sites": {"Mn": {"Vzz_1e21_V_per_m2": -0.35, "asymmetry": 0.0, "isotope": "55Mn", "quadrupole_coupling_size_MHz": 2.75, "highest_NQR_line_MHz": 0.826}, "Cu": {"Vzz_1e21_V_per_m2": -0.84, "asymmetry": 0.09, "isotope": "63Cu", "quadrupole_coupling_size_MHz": 4.45, "highest_NQR_line_MHz": 2.23}, "Au": {"Vzz_1e21_V_per_m2": 3.62, "asymmetry": 0.06, "Vzz_axis": "at 50° to its shortest bond (to Cu)", "isotope": "197Au", "quadrupole_coupling_size_MHz": 47.9, "highest_NQR_line_MHz": 24.0}}}, "structure": {"cell": {"a": 4.164, "c": 7.151}, "sites": [["Mn", "2a", 0, 0, 0], ["Cu", "2b", 0, 0, 0.5], ["Au", "4d", 0, 0.5, 0.25]], "relaxed_in": "r²SCAN", "starting_structure": "a calculated one from the Alexandria database"}, "ground_state": {"method": "r²SCAN", "program": "dft", "energy_above_hull_meV_per_atom": 34, "magnetic_order": "antiferromagnetic"}, "notes_on_the_results": {"notes": ["At Au, a coarser mesh of k-points changes the gradient by 6%.", "By Löwdin's projections in the DFT code, Au's d orbitals hold 9.73 electrons, and dxy + dx²−y² − (dxz + dyz)/2 − dz² is 0.00, with z along the axis of Vzz. These counts move charge from anions to cations, so they compare only between sites with like neighbours, and to about 0.03 electron. A positive imbalance makes Vzz more positive, but uneven p orbitals, which aren't counted, often outweigh it.", "The gradient at Au is less sure than the known error says. Those of linear gold(I) were 11 to 38% too small, and those of square-planar gold(III) up to 1.9 mm/s off, most of all where the measured one is near zero.", "At Mn and Cu, a coarser mesh of k-points may change the gradient by up to a quarter, or by 0.04 × 10²¹ V/m² where it is small.", "The remaining notes are on the crystal's structure and ground state.", "In its magnetic order, a distortion strains the crystal by up to 0.4%, which is averaged out in the structure that is given."]}, "run_times": {"this_property": ["r²SCAN single point with electric field gradients (8 atoms, 3,136 k-points, spin-polarised): 4.0 min on 16 vCPUs (Intel Xeon).", "r²SCAN single point with electric field gradients on a coarser k-mesh as a check (8 atoms, 1,620 k-points, spin-polarised): 62 s on 16 vCPUs (Intel Xeon).", "r²SCAN single point (8 atoms, 1,728 k-points, spin-polarised): 72 s on 16 vCPUs (Intel Xeon).", "Together these used 1.7 vCPU-hours."]}}